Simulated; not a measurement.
{"material": "amorphous Al₀.₉Hf₀.₁O₁.₅₅ on monolayer WS₂", "family": "amorphous insulators on monolayer channels", "design": {"channel": "WS2", "host": "Al", "guest": "Hf", "share": 0.1, "nitrogen": 0}, "what": "one cell of amorphous Al₀.₉Hf₀.₁O₁.₅₅", "formula": "Al42Hf5O73", "method": "Quenched from the melt with the learned potential PET-MAD, which also gave the vibrations, and relaxed with its cell in r²SCAN (our DFT code). The gap with vibrations is from one snapshot, so its difference from the gap at rest is noisy. A gap is at Γ. It passes over one filled level for every 20 anions, and up to as many empty ones that are spread over fewer than ten atoms. Our DFT code is version 0.2.0, and VASP is version 6.6.1, in our patched build r10. PET-MAD gives forces in two ways, as the gradient of its energy and by a quicker direct prediction, which needn't agree with it. This cell was quenched with the gradient, and the glasses in the method's own check against measurements with the direct forces. The optical permittivity is from r²SCAN in VASP.", "check_against_measurements": {"summary": "This method failed its check, against 20 barriers for holes by photoemission on MoS₂ and WS₂ of one or more layers. A change of insulator was 1.31 eV off (root mean square), where 0.5 was allowed and predicting no change gives 1.28. The values were 1.0 eV off, and the worst, one each of TiO₂ and ZnO, 2.5 eV. Three changes of channel on silica were 0.95 eV off, against 0.57. Six conduction edges by internal photoemission were from 0.4 eV too low to 1.4 eV too high. These figures are from before hydrogen was tethered to the anions in the melt. The channel's gap, which the barrier for electrons subtracts, is unchecked, as are the density, the permittivity and the bonds.", "properties": {}}, "caveats": ["By our own rule, a cell is partly crystallised if its cations' strongest Bragg peak is over half a perfect crystal's. Glassy ones have 0.15 to 0.4 of it, and some lie between.", "The hybrid's gaps of these glasses can miss those of real films by about 2 eV either way. Silica's is 9.9 eV against a measured 8.9 (Afanas'ev and Stesmans, 2000)."], "quench_ps": 13.8, "partly_crystallised": false, "density_g_cm3": 4.023, "optical_permittivity_zz": 2.971, "gap_ev": {"r2scan": 4.426, "hse06": 5.492, "dielectric_dependent_pbe0": 7.103, "dielectric_dependent_pbe0_with_vibrations": 6.884}, "cations": {"Al": {"anions_around": 4.5, "median_bond_angstrom": 1.804}, "Hf": {"anions_around": 6.6, "median_bond_angstrom": 2.113}}, "largest_force_left_ev_angstrom": 0.032, "structure_from_learned_potential": {"lattice_angstrom": [[10.989, 0.0, 0.0], [0.0, 10.989, 0.0], [0.0, 0.0, 10.989]], "sites_fractional": [["O", 0.6019, 0.8558, 0.2652], ["O", 0.9657, 0.2408, 0.1224], ["O", 0.312, 0.994, 0.6605], ["O", 0.2027, 0.5906, 0.2011], ["O", 0.6717, 0.5136, 0.6376], ["Al", 0.4358, 0.8872, 0.9042], ["Al", 0.6993, 0.4143, 0.5089], ["O", 0.8087, 0.2705, 0.2772], ["O", 0.3077, 0.9505, 0.9797], ["O", 0.1298, 0.8639, 0.8333], ["O", 0.1094, 0.151, 0.6789], ["O", 0.5073, 0.017, 0.1334], ["Al", 0.495, 0.7297, 0.7048], ["O", 0.3763, 0.7958, 0.2159], ["Al", 0.7951, 0.259, 0.1051], ["O", 0.453, 0.1729, 0.6357], ["Al", 0.5586, 0.5088, 0.2598], ["O", 0.4061, 0.427, 0.2484], ["O", 0.1693, 0.098, 0.0731], ["Al", 0.644, 0.7419, 0.3729], ["Al", 0.3296, 0.5086, 0.1267], ["Hf", 0.9682, 0.4676, 0.9169], ["Al", 0.6294, 0.9677, 0.4914], ["Al", 0.814, 0.6095, 0.1824], ["Al", 0.2377, 0.7373, 0.2703], ["O", 0.2647, 0.6951, 0.421], ["O", 0.9683, 0.6752, 0.2497], ["O", 0.3126, 0.0253, 0.2459], ["Al", 0.3336, 0.0697, 0.0915], ["O", 0.4604, 0.7411, 0.557], ["Hf", 0.9345, 0.0811, 0.7414], ["O", 0.7351, 0.9116, 0.9414], ["O", 0.3817, 0.4732, 0.4962], ["Al", 0.0751, 0.1282, 0.5222], ["O", 0.7611, 0.1082, 0.8271], ["Al", 0.3582, 0.0906, 0.5094], ["Hf", 0.7272, 0.7279, 0.9146], ["O", 0.0524, 0.8362, 0.0405], ["O", 0.6383, 0.3102, 0.7526], ["O", 0.3235, 0.6595, 0.0081], ["Al", 0.8315, 0.5539, 0.641], ["Al", 0.6923, 0.2013, 0.3618], ["Al", 0.585, 0.4689, 0.7809], ["Al", 0.0508, 0.5356, 0.2154], ["O", 0.2971, 0.1942, 0.8405], ["Al", 0.889, 0.985, 0.3708], ["O", 0.1128, 0.5981, 0.8883], ["O", 0.8566, 0.4573, 0.5088], ["O", 0.6479, 0.0332, 0.6362], ["O", 0.3619, 0.7917, 0.7885], ["Al", 0.9338, 0.8531, 0.5935], ["O", 0.625, 0.7989, 0.7686], ["Al", 0.2726, 0.4541, 0.6088], ["Al", 0.1382, 0.9637, 0.9673], ["Al", 0.4098, 0.6294, 0.4633], ["O", 0.5943, 0.4189, 0.3896], ["O", 0.131, 0.8582, 0.266], ["O", 0.8934, 0.4826, 0.7632], ["O", 0.2889, 0.4014, 0.7619], ["O", 0.8818, 0.6937, 0.5896], ["Al", 0.0442, 0.7446, 0.9045], ["Al", 0.1542, 0.6762, 0.5387], ["O", 0.4101, 0.2082, 0.0572], ["Al", 0.9096, 0.6785, 0.4226], ["O", 0.9345, 0.8389, 0.4267], ["O", 0.1303, 0.3838, 0.5989], ["O", 0.2011, 0.0476, 0.4597], ["O", 0.2375, 0.6069, 0.6566], ["O", 0.9544, 0.022, 0.5511], ["O", 0.1091, 0.8137, 0.6066], ["Al", 0.691, 0.9628, 0.7844], ["O", 0.3431, 0.2333, 0.44], ["O", 0.4934, 0.5661, 0.1108], ["O", 0.7392, 0.0492, 0.3937], ["Al", 0.1676, 0.2825, 0.7523], ["Al", 0.0583, 0.1936, 0.003], ["O", 0.4678, 0.5814, 0.7611], ["O", 0.5482, 0.2126, 0.2923], ["Al", 0.7795, 0.2673, 0.8179], ["O", 0.8631, 0.9203, 0.2153], ["O", 0.0159, 0.0788, 0.3097], ["O", 0.4947, 0.4061, 0.9109], ["O", 0.0466, 0.5863, 0.4612], ["O", 0.5082, 0.0122, 0.8373], ["Al", 0.6108, 0.1899, 0.6453], ["Al", 0.4428, 0.3325, 0.3758], ["O", 0.6362, 0.3094, 0.0765], ["Al", 0.6063, 0.4595, 0.0268], ["Al", 0.9901, 0.8269, 0.1888], ["Al", 0.5578, 0.1788, 0.1317], ["Al", 0.4555, 0.9408, 0.2732], ["O", 0.0007, 0.251, 0.4526], ["O", 0.6803, 0.2542, 0.5163], ["O", 0.8337, 0.3309, 0.9547], ["Al", 0.1663, 0.0128, 0.3078], ["Al", 0.2307, 0.8649, 0.7069], ["O", 0.6725, 0.5463, 0.9036], ["O", 0.7705, 0.6448, 0.3428], ["Al", 0.4446, 0.7191, 0.0925], ["O", 0.6942, 0.5053, 0.1656], ["O", 0.8893, 0.2482, 0.7065], ["O", 0.853, 0.9115, 0.7237], ["O", 0.5359, 0.8044, 0.0003], ["O", 0.6876, 0.825, 0.4956], ["Al", 0.0166, 0.4122, 0.4786], ["Hf", 0.2962, 0.571, 0.8509], ["O", 0.2777, 0.4279, 0.0003], ["O", 0.5215, 0.6394, 0.3474], ["O", 0.0338, 0.4073, 0.3054], ["Al", 0.3685, 0.3088, 0.9361], ["O", 0.9396, 0.522, 0.0954], ["O", 0.7605, 0.7346, 0.0965], ["Al", 0.9715, 0.2493, 0.2896], ["Al", 0.3923, 0.0927, 0.7589], ["Hf", 0.6982, 0.9293, 0.1187], ["O", 0.0809, 0.3162, 0.8929], ["O", 0.021, 0.0686, 0.9074], ["O", 0.4761, 0.9943, 0.4319], ["O", 0.8978, 0.6914, 0.8828], ["O", 0.7184, 0.111, 0.1176]]}, "structure_after_r2scan": {"lattice_angstrom": [[10.743, 0.116, -0.024], [0.116, 11.052, 0.072], [-0.024, 0.072, 11.104]], "sites_fractional": [["O", 0.6029, 0.8534, 0.2624], ["O", 0.9666, 0.246, 0.1254], ["O", 0.3149, 0.9996, 0.6563], ["O", 0.2076, 0.5895, 0.1994], ["O", 0.6689, 0.5217, 0.6347], ["Al", 0.4333, 0.8802, 0.9013], ["Al", 0.7003, 0.4076, 0.5214], ["O", 0.8076, 0.2678, 0.2801], ["O", 0.3076, 0.9508, 0.9776], ["O", 0.1256, 0.8736, 0.8276], ["O", 0.1128, 0.1463, 0.6786], ["O", 0.5074, 0.0193, 0.1339], ["Al", 0.4947, 0.7308, 0.6987], ["O", 0.3753, 0.7941, 0.2146], ["Al", 0.7923, 0.2622, 0.1099], ["O", 0.4633, 0.1757, 0.6434], ["Al", 0.5619, 0.4999, 0.264], ["O", 0.408, 0.4176, 0.2588], ["O", 0.1664, 0.0999, 0.065], ["Al", 0.6418, 0.7379, 0.3705], ["Al", 0.3288, 0.4908, 0.14], ["Hf", 0.9664, 0.4769, 0.9185], ["Al", 0.6287, 0.9614, 0.4851], ["Al", 0.8148, 0.6146, 0.1828], ["Al", 0.2383, 0.7342, 0.2723], ["O", 0.2645, 0.688, 0.4205], ["O", 0.9731, 0.6778, 0.2476], ["O", 0.3092, 0.0264, 0.2399], ["Al", 0.3327, 0.0706, 0.0859], ["O", 0.4623, 0.7368, 0.5514], ["Hf", 0.9359, 0.0799, 0.738], ["O", 0.7339, 0.9177, 0.936], ["O", 0.3875, 0.4669, 0.5028], ["Al", 0.0787, 0.125, 0.523], ["O", 0.7396, 0.12, 0.7931], ["Al", 0.3604, 0.086, 0.5123], ["Hf", 0.7261, 0.7318, 0.9168], ["O", 0.0536, 0.8378, 0.035], ["O", 0.642, 0.3239, 0.7483], ["O", 0.3238, 0.6821, 0.987], ["Al", 0.8316, 0.5569, 0.6404], ["Al", 0.6927, 0.2034, 0.3711], ["Al", 0.5875, 0.4752, 0.7815], ["Al", 0.0528, 0.5356, 0.2168], ["O", 0.2951, 0.1906, 0.8415], ["Al", 0.8875, 0.9834, 0.3609], ["O", 0.1132, 0.5997, 0.8838], ["O", 0.8592, 0.4531, 0.5173], ["O", 0.6402, 0.0183, 0.6281], ["O", 0.3628, 0.7991, 0.7775], ["Al", 0.9327, 0.8548, 0.5924], ["O", 0.6247, 0.795, 0.7684], ["Al", 0.2776, 0.4483, 0.6165], ["Al", 0.1357, 0.9681, 0.9641], ["Al", 0.4127, 0.6218, 0.4656], ["O", 0.6021, 0.4083, 0.3938], ["O", 0.1297, 0.857, 0.2639], ["O", 0.8816, 0.4838, 0.7689], ["O", 0.29, 0.3961, 0.7697], ["O", 0.8867, 0.6941, 0.5895], ["Al", 0.0476, 0.749, 0.9001], ["Al", 0.1554, 0.673, 0.5409], ["O", 0.4079, 0.2107, 0.0545], ["Al", 0.9116, 0.6829, 0.4227], ["O", 0.9349, 0.8418, 0.4268], ["O", 0.1318, 0.3807, 0.6039], ["O", 0.2028, 0.0412, 0.4572], ["O", 0.2382, 0.6001, 0.6577], ["O", 0.9568, 0.0221, 0.5554], ["O", 0.1121, 0.8126, 0.6049], ["Al", 0.6842, 0.9585, 0.7775], ["O", 0.3399, 0.2313, 0.451], ["O", 0.4793, 0.5617, 0.1141], ["O", 0.7381, 0.0477, 0.3924], ["Al", 0.1606, 0.2812, 0.7518], ["Al", 0.0514, 0.1981, 0.0008], ["O", 0.4671, 0.5854, 0.7586], ["O", 0.5456, 0.2076, 0.2995], ["Al", 0.7834, 0.2784, 0.8169], ["O", 0.8639, 0.9233, 0.21], ["O", 0.0137, 0.0797, 0.3084], ["O", 0.4916, 0.4125, 0.911], ["O", 0.048, 0.5844, 0.4607], ["O", 0.5087, 0.0047, 0.8364], ["Al", 0.6272, 0.1786, 0.661], ["Al", 0.4442, 0.326, 0.3872], ["O", 0.6284, 0.3195, 0.0934], ["Al", 0.6021, 0.4645, 0.0282], ["Al", 0.9902, 0.826, 0.1804], ["Al", 0.5544, 0.1828, 0.138], ["Al", 0.4535, 0.9392, 0.2703], ["O", 0.0068, 0.2504, 0.4524], ["O", 0.6903, 0.2468, 0.5271], ["O", 0.8278, 0.331, 0.9588], ["Al", 0.1652, 0.0089, 0.3078], ["Al", 0.2298, 0.8727, 0.702], ["O", 0.6703, 0.5526, 0.9083], ["O", 0.7747, 0.6433, 0.3415], ["Al", 0.4379, 0.7173, 0.09], ["O", 0.6919, 0.5156, 0.164], ["O", 0.9047, 0.2527, 0.7194], ["O", 0.8523, 0.9107, 0.7243], ["O", 0.5385, 0.803, 0.0044], ["O", 0.6897, 0.8188, 0.4899], ["Al", 0.0202, 0.4104, 0.4795], ["Hf", 0.3005, 0.5689, 0.8545], ["O", 0.2761, 0.4312, 0.0058], ["O", 0.5228, 0.6308, 0.3477], ["O", 0.037, 0.4075, 0.3067], ["Al", 0.3636, 0.3114, 0.9299], ["O", 0.9404, 0.524, 0.0973], ["O", 0.7681, 0.7419, 0.0953], ["Al", 0.9741, 0.2501, 0.2911], ["Al", 0.3946, 0.0938, 0.7582], ["Hf", 0.6945, 0.9332, 0.1127], ["O", 0.0789, 0.3209, 0.8941], ["O", 0.0098, 0.0736, 0.9083], ["O", 0.4724, 0.9889, 0.4276], ["O", 0.9002, 0.6891, 0.886], ["O", 0.7166, 0.1156, 0.1105]]}, "run_times": ["r²SCAN and HSE06 on the channel in our DFT code, 2 runs (3 to 12 atoms): 22 to 28 s each on 16 vCPUs (AMD EPYC, Intel Xeon).", "melt and quench of the film with PET-MAD, 16 runs (142 atoms): 1,057 to 2,315 s each on 4 vCPUs (AMD EPYC, Intel Xeon).", "relaxation of the sheet on the film with PET-MAD and D3, 16 runs (178 atoms): 296 to 749 s each on 4 vCPUs (AMD EPYC, Intel Xeon).", "r²SCAN+rVV10 relaxation of the stack in our DFT code, 16 runs (178 atoms): 71 to 181 s each on 16 vCPUs (AMD EPYC, Intel Xeon).", "melt, quench and vibrations of the glass with PET-MAD, on its energy's gradient, 6 runs (120 atoms): 5,559 to 5,728 s each on 4 vCPUs (AMD EPYC).", "r²SCAN relaxation of the glass in our DFT code, 6 runs (120 atoms): 136 to 316 s each on 16 vCPUs (AMD EPYC, Intel Xeon).", "levels of the glass in our DFT code, once with HSE06 and twice with dielectric-dependent PBE0, 6 runs (120 atoms): 265 to 451 s each on 16 vCPUs (AMD EPYC, Intel Xeon)."]}